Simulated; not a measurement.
{"series": "WF3* → WF2* + F*, on the clean faces of conductors", "what_changes": "the face", "about": "These values are gathered from the members' own records, and the series may have further members that aren't given here. A pair of members is compared in the methods that have both. The methods disagree on it if two put it in opposite orders, each by more than any stated margin, and it's otherwise too close to tell if one is within that margin. Signs are counted likewise. A percentage is null where the mean size is within the margin. Agreement between methods doesn't show that they're right.", "quantities": [{"quantity": "the reaction's energy, in eV", "methods_and_checks": ["Plane-wave PAW DFT. rev-vdW-DF2 made the structures and vibrations, from starts that learned potentials proposed, and r²SCAN+rVV10, optB88-vdW and RPBE are single points on those structures. optB88-vdW is close kin to rev-vdW-DF2, so their agreement shows little, and RPBE has no dispersion, so it binds large fragments too weakly. A star marks what is adsorbed. Each fragment is alone in its cell on a clean face, where a film that grows is crowded and rough. Energies are electronic, with no zero-point energy unless they say so. Against 9 binding energies of H, O and small molecules on Ru, Rh and Ir, derived from measurements, the mean absolute error was 0.33 eV (29% of the mean size) in rev-vdW-DF2, 0.49 (43%) in r²SCAN+rVV10, 0.33 (29%) in optB88-vdW and 0.29 (25%) in RPBE. In rev-vdW-DF2, all of them were too strong. RPBE's error is mostly that of NH₃ and two alkanes, which it binds too weakly or not at all. In rev-vdW-DF2, 7 differences between them of over 0.2 eV (0.61 on average) were 25% off, and 100% had the right sign. So rev-vdW-DF2 missed our pass mark (0.2 eV and 25%, with differences under 50% off and 85% right in sign). Trends between faces are barely tested. No measured case had a halogen, a precursor or a large ligand, or was on Mo or a compound. In all 26 whole reactions that were checked against tabulated enthalpies (of metal halides, carbonyls and RuO₄), all four methods put the way from the gaseous precursor to the film too far uphill, by a mean 1.6 to 1.9 eV a molecule (47% to 57% of the mean size). Their spread doesn't show this error, and how it's shared among the steps is unknown."], "members": [{"member": "W(110)", "rev-vdW-DF2": -0.03, "r²SCAN+rVV10": -0.02, "optB88-vdW": -0.03, "RPBE": 0.12}, {"member": "tetragonal WSi₂(112)", "rev-vdW-DF2": -1.34, "r²SCAN+rVV10": -1.37, "optB88-vdW": -1.34, "RPBE": -1.55}], "agreement": {"margin": 0.05, "all methods but RPBE": {"on_each_member's_sign": {"agree": 1, "disagree": 0, "too_close_to_tell": 1}, "on_each_pair's_order": {"agree": 1, "disagree": 0}}, "all methods": {"on_each_member's_sign": {"agree": 1, "disagree": 0, "too_close_to_tell": 1}, "on_each_pair's_order": {"agree": 1, "disagree": 0}}, "r²SCAN+rVV10 against rev-vdW-DF2": {"on_each_member's_sign": {"agree": 1, "disagree": 0, "too_close_to_tell": 1}, "on_each_pair's_order": {"agree": 1, "disagree": 0}, "mean_difference": -0.01, "mean_absolute_difference_as_percent_of_the_mean_size": 2.9, "mean_absolute_difference_in_changes_between_members_as_percent_of_their_mean_size": 3.1}, "optB88-vdW against rev-vdW-DF2": {"on_each_member's_sign": {"agree": 1, "disagree": 0, "too_close_to_tell": 1}, "on_each_pair's_order": {"agree": 1, "disagree": 0}, "mean_difference": 0.0, "mean_absolute_difference_as_percent_of_the_mean_size": 0.0, "mean_absolute_difference_in_changes_between_members_as_percent_of_their_mean_size": 0.0}, "RPBE against rev-vdW-DF2": {"on_each_member's_sign": {"agree": 1, "disagree": 0, "too_close_to_tell": 1}, "on_each_pair's_order": {"agree": 1, "disagree": 0}, "mean_difference": -0.03, "mean_absolute_difference_as_percent_of_the_mean_size": 26.3, "mean_absolute_difference_in_changes_between_members_as_percent_of_their_mean_size": 27.5}}}, {"quantity": "the barrier, as the rise from the reactants to the highest of them, the top and the products, in eV", "methods_and_checks": ["Plane-wave PAW DFT. rev-vdW-DF2 made the structures and vibrations, from starts that learned potentials proposed, and r²SCAN+rVV10, optB88-vdW and RPBE are single points on those structures. optB88-vdW is close kin to rev-vdW-DF2, so their agreement shows little, and RPBE has no dispersion, so it binds large fragments too weakly. A star marks what is adsorbed. Each fragment is alone in its cell on a clean face, where a film that grows is crowded and rough. Energies are electronic, with no zero-point energy unless they say so. Against 15 barriers of small molecules on Ru, Rh, Ir and NiAl, derived from measurements (three are those of functionals that match molecular beams, one of them RPBE), the mean absolute error was 0.41 eV (46% of the mean size) in rev-vdW-DF2, 0.50 (55%) in r²SCAN+rVV10, 0.35 (39%) in optB88-vdW and 0.16 (18%) in RPBE. On average rev-vdW-DF2 put the 7 from the gas 0.56 eV (77%) too low, the 5 splittings on the surface 0.29 eV (31%) too low and the 3 recombinations 0.28 eV (22%) too high. In rev-vdW-DF2, 29 differences between them of over 0.2 eV (0.87 on average) were 58% off, and 86% had the right sign. So rev-vdW-DF2 missed our pass mark (0.2 eV and 25%, with differences under 50% off and 85% right in sign). RPBE met it. Trends between faces are barely tested. No measured case had a halogen, a precursor or a large ligand, or was on Mo or a silicide. In all 26 whole reactions that were checked against tabulated enthalpies (of metal halides, carbonyls and RuO₄), all four methods put the way from the gaseous precursor to the film too far uphill, by a mean 1.6 to 1.9 eV a molecule (47% to 57% of the mean size). Their spread doesn't show this error, and how it's shared among the steps is unknown."], "members": [{"member": "W(110)", "rev-vdW-DF2": 0.67, "r²SCAN+rVV10": 0.72, "optB88-vdW": 0.66, "RPBE": 0.59}, {"member": "tetragonal WSi₂(112)", "note": "Further bonds part past its top.", "rev-vdW-DF2": 0.03, "r²SCAN+rVV10": 0.07, "optB88-vdW": 0.02, "RPBE": 0.0}], "agreement": {"margin": 0.05, "all methods but RPBE": {"on_each_member's_sign": {"agree": 1, "disagree": 0, "too_close_to_tell": 1}, "on_each_pair's_order": {"agree": 1, "disagree": 0}}, "all methods": {"on_each_member's_sign": {"agree": 1, "disagree": 0, "too_close_to_tell": 1}, "on_each_pair's_order": {"agree": 1, "disagree": 0}}, "r²SCAN+rVV10 against rev-vdW-DF2": {"on_each_member's_sign": {"agree": 1, "disagree": 0, "too_close_to_tell": 1}, "on_each_pair's_order": {"agree": 1, "disagree": 0}, "mean_difference": 0.045, "mean_absolute_difference_as_percent_of_the_mean_size": 12.9, "mean_absolute_difference_in_changes_between_members_as_percent_of_their_mean_size": 1.6}, "optB88-vdW against rev-vdW-DF2": {"on_each_member's_sign": {"agree": 1, "disagree": 0, "too_close_to_tell": 1}, "on_each_pair's_order": {"agree": 1, "disagree": 0}, "mean_difference": -0.01, "mean_absolute_difference_as_percent_of_the_mean_size": 2.9, "mean_absolute_difference_in_changes_between_members_as_percent_of_their_mean_size": 0.0}, "RPBE against rev-vdW-DF2": {"on_each_member's_sign": {"agree": 1, "disagree": 0, "too_close_to_tell": 1}, "on_each_pair's_order": {"agree": 1, "disagree": 0}, "mean_difference": -0.055, "mean_absolute_difference_as_percent_of_the_mean_size": 15.7, "mean_absolute_difference_in_changes_between_members_as_percent_of_their_mean_size": 7.8}}}]}